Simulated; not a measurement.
{"formula": "Sc3Ni2Ga", "space_group": "P4/mmm", "property": "orbital make-up of the electronic states", "method": {"name": "r²SCAN, with Löwdin's projections of the states", "program": "our DFT code", "known_error": "In our tests on 61 crystals, our DFT code and VASP agreed within 0.05 eV on a centre and 1 point on a share nine times in ten, but another choice of orbitals often changes a share by 10 to 60% of itself, and typically moves a centre by 0.1 eV, or by 0.3 for an early metal's d and 0.7 for a metal's p."}, "notes": ["Our DFT code projects the states on free atoms' orbitals, made orthogonal by Löwdin's method, and our own script averages over energy, so counts and shares are approximate.", "A shell's centre is the mean energy of the middle 80% of its filled states, over all its element's atoms, and its marks are the means around their 10% and 90% points. Its count includes its share of the bonds, so a formally empty shell has one too.", "Energies are from the Fermi level, and states are counted down to −12 eV, or −17 for Sc 3d, Ga 4s and Ga 4p. A shell may have gaps between its marks, so its centre is a mean and needn't be a level. Weight in a distant band can pull a mark far out, and the centre too.", "Densities of states are of both spins, and are converged to about 5%, except beside narrow peaks and in dips. Those at the Fermi level are averaged over about 0.1 eV, so beside a steep edge they take in its tail.", "The rest of the states lies in shells that aren't named, such as most elements' outer s, or in no orbital, as between the atoms. Most metals' empty p shells aren't projected on, so their neighbours' counts and shares take in part of that weight.", "The d shell of Sc is wide enough to take in part of the neighbours' states, so its weight in the filled states and at the Fermi level can be too high."], "values": {"filled_shells": {"Sc 3d": {"electrons_per_atom": 1.9, "centre_eV": -2.1, "lower_mark_eV": -4.2, "upper_mark_eV": -0.4}, "Ni 3d": {"electrons_per_atom": 8.9, "centre_eV": -2.09, "lower_mark_eV": -2.8, "upper_mark_eV": -1.2}, "Ga 4s": {"electrons_per_atom": 1.2, "centre_eV": -6.54, "lower_mark_eV": -8.5, "upper_mark_eV": -3.3}, "Ga 4p": {"electrons_per_atom": 2.5, "centre_eV": -2.49, "lower_mark_eV": -6.0, "upper_mark_eV": -0.6}}, "states_at_the_fermi_level_per_eV_per_atom": 0.63, "mean_states_per_eV_per_atom_in_ranges_from_the_fermi_level": {"−1.5 to 0 eV": 0.63, "−0.3 to 0 eV": 0.64, "0 to 0.3 eV": 0.59, "0 to 1.5 eV": 0.84}, "shares_at_the_fermi_level_percent": {"Sc 3d": 43, "Ni 3d": 30, "Ga 4p": 10, "Ga 4s": 1, "the rest": 16}, "states_at_the_fermi_level_per_eV_per_atom_of_its_element": {"Sc 3d": 0.54, "Ni 3d": 0.56, "Ga 4s": 0.027, "Ga 4p": 0.37}}, "structure": {"cell": {"a": 3.193, "c": 9.792}, "sites": [["Sc", "1a", 0, 0, 0], ["Sc", "2g", 0, 0, 0.3154], ["Ni", "2h", 0.5, 0.5, 0.163], ["Ga", "1d", 0.5, 0.5, 0.5]], "relaxed_in": "r²SCAN", "starting_structure": "a calculated one from the Alexandria database"}, "ground_state": {"method": "r²SCAN", "program": "our DFT code", "energy_above_hull_meV_per_atom": 23, "magnetic_order": "none"}, "notes_on_the_results": {"notes": ["Within 1.5 eV of the Fermi level the density of states, per eV and atom and averaged over about 0.1 eV, is highest (1.41) at +1.00 eV. Within 1.5 eV of the Fermi level it is lowest (0.53) at −0.95 eV."]}, "run_times": {"this_property": ["Our DFT code, r²SCAN single point with density of states (6 atoms, 484 k-points, 3,087-point k-mesh for the density of states): 27 s on 4 vCPUs (AMD EPYC)."]}}